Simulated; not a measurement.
{"formula": "CsMnH3", "space_group": "P6_3/mmc", "property": "orbital make-up of the electronic states", "method": {"name": "r²SCAN, with Löwdin's projections of the states", "program": "our DFT code", "known_error": "In our tests on 61 crystals, our DFT code and VASP agreed within 0.05 eV on a centre and 1 point on a share nine times in ten, but another choice of orbitals often changes a share by 10 to 60% of itself, and typically moves a centre by 0.1 eV, or by 0.3 for an early metal's d and 0.7 for a metal's p."}, "notes": ["Our DFT code projects the states on free atoms' orbitals, made orthogonal by Löwdin's method, and our own script averages over energy, so counts and shares are approximate.", "A shell's centre is the mean energy of the middle 80% of its filled states, over all its element's atoms, and its marks are the means around their 10% and 90% points. Its count includes its share of the bonds, so a formally empty shell has one too.", "Energies are from the valence-band top, and states are counted down to −12 eV, or −17 for Cs 5p. A shell may have gaps between its marks, so its centre is a mean and needn't be a level. Weight in a distant band can pull a mark far out, and the centre too.", "The shares of the highest filled and the lowest empty state are means over any states that are degenerate with them. Those within 0.3 eV can differ, since a flatter band nearby can outweigh that state.", "The empty d shell of Cs isn't projected on, so the other atoms' shares take in part of that weight.", "These states are calculated without spin–orbit coupling, which would split Cs 5p.", "The remaining notes are on the crystal's structure and ground state.", "r²SCAN can choose the wrong magnetic order, or give one to a crystal that really has none."], "caution": "Some of these results are doubtful; see the notes after them.", "values": {"filled_shells": {"Cs 5p": {"electrons_per_atom": 6.0, "centre_eV": -9.14, "lower_mark_eV": -9.4, "upper_mark_eV": -8.8}, "Mn 3d": {"electrons_per_atom": 5.4, "centre_eV": -2.69, "lower_mark_eV": -4.4, "upper_mark_eV": -0.2}, "H 1s": {"electrons_per_atom": 1.5, "centre_eV": -3.46, "lower_mark_eV": -5.7, "upper_mark_eV": -0.2}}, "shares_within_0.3_eV_of_the_valence_band_top_percent": {"Mn 3d": 53, "H 1s": 40, "the rest": 8}, "shares_within_0.3_eV_of_the_conduction_band_bottom_percent": {"Mn 3d": 51, "H 1s": 2, "the rest": 47}, "shares_of_the_highest_filled_state_percent": {"H 1s": 53, "Mn 3d": 40, "the rest": 7}, "shares_of_the_lowest_empty_state_percent": {"Mn 3d": 45, "the rest": 55}}, "structure": {"cell": {"a": 6.381, "c": 5.151}, "sites": [["Cs", "2c", "1/3", "2/3", 0.25], ["Mn", "2a", 0, 0, 0], ["H", "6h", 0.8712, 0.7424, 0.25]], "relaxed_in": "r²SCAN", "starting_structure": "a calculated one, made by putting other elements into a structure from the Materials Project or the Crystallography Open Database and relaxing it with the learned potential PET-OMat"}, "ground_state": {"method": "r²SCAN", "program": "our DFT code", "energy_above_hull_meV_per_atom": 11, "magnetic_order": "antiferromagnetic"}, "notes_on_the_results": {"notes": ["The highest energy at which Cs 5p holds most of the states is −8.89 eV, and the next band begins 2.00 eV above that.", "The rest of the states lies in shells that aren't named, such as most elements' outer s, or in no orbital, as between the atoms. At the conduction-band bottom it is so large that the named shells are a poor description. Most metals' empty p shells aren't projected on, so their neighbours' counts and shares take in part of that weight.", "The remaining notes are on the crystal's structure and ground state.", "Against the structure on which the magnetic orders were first compared, the lowest one's relaxation strains the crystal by up to 2.8% and shifts atoms by up to 0.06 Å.", "Without a U, the gap in r²SCAN of a compound with moments on an open d shell can be several times too narrow."]}, "run_times": {"this_property": ["Our DFT code, r²SCAN single point with density of states (20 atoms, 60 k-points, 495-point k-mesh for the density of states, spin-polarised): 33 s on 16 vCPUs (AMD EPYC)."]}}